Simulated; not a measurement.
{"formula": "Ba6Ni5O15", "space_group": "R32", "property": "magnetic ordering temperature, exchange couplings and magnons", "method": {"name": "r²SCAN+U (U = 2.4 eV on Ni) fit to collinear orders' energies, with a classical Monte Carlo", "program": "The DFT code and UppASD 6.0.2", "known_error": "On oxides and fluorides with a U it was mostly too low, and came within a quarter of the measured ordering temperature for 7 of 9 in our first test but only 1 of 11 in a second, where it gave 0.1 to 2 times the measured one, and it was far too high for a ferromagnetic iodide."}, "notes": ["These values belong to the calculated collinear order, which may well not be the real one, and another order would have others.", "The couplings are from the energies of collinear orders, with the relaxed crystal held. 6 runs were made, in cells of up to 52 atoms. The k-meshes have 16 points.", "The model leaves out anisotropy, which can hold a collinear order against a small gain.", "The Curie–Weiss temperature is much rougher than an ordering temperature, and can have the wrong sign where couplings compete.", "A coupling's neighbours are the number of such pairs that an atom of its first site has, on average.", "With the same couplings, quantum spins S would have mean-field and Curie–Weiss temperatures (S + 1)/S times as large as these classical ones.", "With a U the couplings and magnons may still be too strong. Classical spins order too low, which can hide that in the temperature.", "An element's sites are numbered as they come in the structure.", "The remaining notes are on the crystal's structure and ground state.", "In our tests on oxides of divalent Mn or Ni, the gap in r²SCAN with a U was mostly too narrow, by up to 1.8 eV.", "r²SCAN+U can choose the wrong magnetic order, or give one to a crystal that really has none."], "caution": "The crystal's structure or ground state is in some doubt; see the notes after the results.", "structure": {"cell": {"a": 9.937, "c": 12.726}, "sites": [["Ba", "9d", 0.6487, 0, 0], ["Ba", "9e", 0.3356, 0, 0.5], ["Ni", "3a", 0, 0, 0], ["Ni", "6c", 0, 0, 0.2099], ["Ni", "6c", 0, 0, 0.4049], ["O", "9e", 0.8564, 0, 0.5], ["O", "18f", 0.0076, 0.1499, 0.6865], ["O", "18f", 0.014, 0.8596, 0.1239]], "relaxed_in": "r²SCAN+U (U = 2.4 eV on Ni)", "starting_structure": "a calculated one from the Materials Project"}, "values": {"curie_temperature_K": null, "mean_field_temperature_K": null, "curie_weiss_temperature_K": -1.1, "model_keeps_the_order": false, "magnon_bandwidth_meV": null, "mean_spins_with_what_they_induce_μB": {"Ni1": 2.0}, "chief_couplings": [{"pair": "Ni1–Ni1", "distance_Å": 7.13, "neighbours": 6, "J_meV": -0.05}]}, "ground_state": {"method": "r²SCAN+U", "program": "dft", "energy_above_hull_meV_per_atom": 0, "magnetic_order": "ferromagnetic", "kind_of_order_is_decided_in_this_method": false}, "notes_on_the_results": {"notes": ["They are fitted to E = −Σ J e·e over pairs of unit vectors, so a positive J favours parallel spins. There is 1 coupling, out to 7.1 Å, which takes in those of longer bonds. The fit misses the energies by 0.02 meV per spin, where those energies span 0.28 meV per spin. One of the orders lies 0.26 meV per spin below the calculated order.", "All of one atom's couplings add up to: Ni1 −0.28 meV.", "Cooled in UppASD, the model ends in another collinear order, 0.27 meV per spin below this order. In that state the Ni1–Ni1 pairs at 7.13 Å that are parallel in this order have a mean cosine of −1.00.", "In a classical Monte Carlo (UppASD) the cooled state orders at 0.77 K, against 1.1 K in mean field. Since that state isn't the collinear order that was calculated, neither of its temperatures is given as a value.", "The remaining notes are on the crystal's structure and ground state.", "The magnetic order is undecided, since the lowest states are too close to rank with confidence. The spins lie 7.1 Å or more apart and hardly couple, so they would be paramagnetic at all but the lowest temperatures."]}, "run_times": {"this_property": ["r²SCAN+U single point, 6 runs (52 atoms, 16 k-points, spin-polarised): 67 s to 2.0 min each on 16 vCPUs, summing to 9.8 min.", "UppASD, classical Heisenberg Monte Carlo temperature scan with the model's ground state (1 spin and 3 couplings per cell, supercells of some thousands of spins): 21 s on 16 vCPUs (AMD EPYC).", "Together these used 2.7 vCPU-hours."]}}